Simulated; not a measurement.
{"formula": "TiMnCo2Ir2In2", "space_group": "P-4m2", "property": "Bader charges", "method": {"name": "r²SCAN, with Bader's analysis of the density", "program": "our DFT code", "known_error": "In our tests on over 100 crystals, our DFT code's and VASP's mean charges of an element differed by 0.01 e in the median, and by about 0.3 e at most, in perchlorates, where our DFT code's match a calculation with all the electrons."}, "notes": ["A Bader charge is not an oxidation state: in a salt it's usually smaller, and in an alloy it also counts how the atoms share the space.", "Our own script averages the atoms' charges, and gives any maximum of the density on a bond between two like atoms of a non-metal or metalloid to those atoms.", "Electrons between the atoms, as in an electride, count as an atom's unless the density has a maximum there.", "The values leave out spin–orbit coupling.", "The remaining notes are on the crystal's structure and ground state.", "r²SCAN puts the magnetic metals Cr, Fe and Co too low in energy beside many of their compounds, so one that has been made can seem unstable, most of all where that element is among its competing phases.", "r²SCAN can give a metal moments that are too large, or that the real one lacks, and can choose the wrong order."], "structure": {"cell": {"a": 4.348, "c": 6.287}, "sites": [["Ti", "1a", 0, 0, 0], ["Mn", "1c", 0.5, 0.5, 0.5], ["Co", "2g", 0, 0.5, 0.2521], ["Ir", "2g", 0, 0.5, 0.7523], ["In", "1b", 0.5, 0.5, 0], ["In", "1d", 0, 0, 0.5]], "relaxed_in": "r²SCAN", "starting_structure": "a calculated one from the Open Quantum Materials Database"}, "values": {"mean_charges_e": {"Ti": 1.5, "Mn": 0.76, "Co": -0.13, "Ir": -1.54, "In": 0.54}, "mean_basin_volumes_Å3": {"Ti": 9.4, "Mn": 11.0, "Co": 13.2, "Ir": 21.5, "In": 14.5}}, "ground_state": {"method": "r²SCAN", "program": "our DFT code", "energy_above_hull_meV_per_atom": 76, "magnetic_order": "ferromagnetic"}, "run_times": {"this_property": ["Our DFT code, r²SCAN single point with Bader charges (8 atoms, 768 k-points, spin-polarised): 2.1 min on 4 vCPUs (AMD EPYC)."]}}